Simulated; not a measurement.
{"formula": "Ca3Be6(B3O10)(BO3)2F", "space_group": "P6_3/m", "property": "spin–orbit splittings at the band edges", "method": {"name": "r²SCAN with spin–orbit coupling", "program": "dft", "known_error": "In our tests on 11 semiconductors with no atom heavier than tellurium, r²SCAN's split-off energies were typically 5% under the measured ones (in Carrier and Wei, arXiv:cond-mat/0403409), while its gaps are usually too narrow, and its spin splittings have had only one test against measurement (Sakano et al., arXiv:1205.3005)."}, "notes": ["The bands, and so the gap, were made self-consistent with spin–orbit coupling, with no atom moved.", "The crystal has an inversion, which with time reversal keeps every level twofold, so no band's spins are split.", "The remaining notes are on the crystal's structure and ground state.", "The gap in r²SCAN is typically 20 to 30% too narrow, by our tests."], "structure": {"cell": {"a": 8.964, "c": 7.74}, "sites": [["Ca", "6h", 0.0476, 0.5106, 0.25], ["Be", "12i", 0.1438, 0.8207, 0.5714], ["B", "4f", "1/3", "2/3", 0.5551], ["B", "6h", 0.0883, 0.8914, 0.25], ["O", "2a", 0, 0, 0.25], ["O", "6h", 0.2886, 0.2336, 0.25], ["O", "12i", 0.0645, 0.2666, 0.0999], ["O", "12i", 0.1757, 0.6584, 0.5566], ["F", "2c", "1/3", "2/3", 0.25]], "relaxed_in": "r²SCAN", "starting_structure": "a measured one from the Crystallography Open Database"}, "values": {"r²SCAN_gap_without_the_coupling_eV": 6.47, "r²SCAN_gap_with_the_coupling_eV": 6.47, "valence_top_at": "K", "conduction_bottom_at": "M", "valence_spin_splitting_meV": 0, "valence_spin_splitting_coefficient_α_eV_Å": 0, "conduction_spin_splitting_meV": 0, "conduction_spin_splitting_coefficient_α_eV_Å": 0}, "ground_state": {"method": "r²SCAN", "program": "dft", "energy_above_hull_meV_per_atom": 0, "magnetic_order": "none"}, "notes_on_the_results": {"notes": ["Without the coupling, neither edge is a threefold level that lies clear of the other bands, so no split-off energy is given."]}, "run_times": {"this_property": ["r²SCAN+SOC single point with band energies (62 atoms, 3×3×3 k-mesh, with a search for the band edges over many further k-points): 32 s on 16 vCPUs (AMD EPYC)."]}}